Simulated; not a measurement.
{"formula": "CuPdP2O7", "space_group": "C2", "property": "band gap", "method": {"name": "HSE06, without phonons or spin–orbit coupling", "program": "dft", "known_error": "In our tests on nine magnetic oxides of copper, HSE06's gap was always wider than the measured one, by 1.4 eV on average."}, "notes": ["Whether the gap is direct is judged in the zone of the magnetic cell, which is twice as large as the crystal's primitive cell and folds its bands.", "Excitations within a partly filled d shell can absorb light far below this gap.", "The remaining notes are on the crystal's structure and ground state.", "r²SCAN binds monovalent Cu in oxides too weakly against divalent Cu and the metal, by about 0.1 eV for each Cu atom in our test against measurement. So it makes Cu₂O unstable against CuO and Cu, though the real one is stable.", "r²SCAN can choose the wrong magnetic order, or give one to a crystal that really has none."], "caution": "The crystal's structure or ground state is in some doubt; see the notes after the results.", "values": {"band_gap_eV": 3.24, "gap_type": "direct", "least_direct_gap_eV": 3.24, "sizes_of_the_largest_moments_within_atomic_spheres_μB": {"Cu": 0.8}}, "structure": {"cell": {"a": 7.377, "b": 8.292, "c": 4.661, "beta": 112.17}, "sites": [["Cu", "2a", 0, 0, 0], ["Pd", "2a", 0, 0.3757, 0], ["P", "4c", 0.1826, 0.6821, 0.4181], ["O", "2b", 0, 0.6345, 0.5], ["O", "4c", 0.1407, 0.182, 0.2664], ["O", "4c", 0.1631, 0.8466, 0.2779], ["O", "4c", 0.2014, 0.5463, 0.2128]], "relaxed_in": "r²SCAN", "starting_structure": "a calculated one from the Open Quantum Materials Database"}, "ground_state": {"method": "r²SCAN", "program": "dft", "energy_above_hull_meV_per_atom": 37, "band_gap_eV": 1.06, "magnetic_order": "antiferromagnetic"}, "notes_on_the_results": {"notes": ["The remaining notes are on the crystal's structure and ground state.", "The crystal's relaxation moved far from the starting structure.", "The crystal lies 37 meV per atom above another structure of this formula, one built by analogy with a form of HgPdP₂O₇, in space group C2/c."]}, "run_times": {"this_property": ["HSE06 single point with band energies (22 atoms, 36 k-points, bands at 8 k-points, spin-polarised): 62 s on 16 vCPUs (AMD EPYC)."]}}